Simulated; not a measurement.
{"formula": "Ba2CaF8", "space_group": "C2/m", "property": "magnetic ground state among collinear orders", "method": {"name": "r²SCAN", "program": "dft", "known_error": "On oxides and halides that come out as metals without a U in our tests, it told rightly whether a magnet has a net moment or is an antiferromagnet in 25 of 44, and gave moments to 32 of 38 that have no magnetic order. Its competing phases and elements may have used one too. Put on one zero, their energies agreed within 0.13 meV per atom in nine of ten, but about one magnetic run in fifty ended in another state."}, "notes": ["The moments are spins alone, and a site's is that within a sphere whose radius is about 0.4 of its atom's shortest bond.", "A label such as F1 counts that element's sites, in the structure's order.", "The crystal's structure is within 0.1 Å of space group Immm.", "r²SCAN can give a metal moments that are too large, or that the real one lacks, and can choose the wrong order."], "caution": "Some of these results are doubtful; see the notes after them.", "structure": {"cell": {"a": 18.562, "b": 4.295, "c": 4.681, "beta": 104.55}, "sites": [["Ba", "4i", 0.3303, 0, 0.3297], ["Ca", "2a", 0, 0, 0], ["F", "4i", 0.1083, 0, 0.3585], ["F", "4i", 0.1092, 0, 0.8649], ["F", "4i", 0.2633, 0, 0.7629], ["F", "4i", 0.4996, 0, 0.2341]], "relaxed_in": "r²SCAN", "starting_structure": "a calculated one from the Alexandria database"}, "values": {"magnetic_order": "ferromagnetic", "kind_of_order_is_decided_in_this_method": false, "net_moment_μB_per_formula_unit": 2.0, "magnetisation_T": 0.13, "site_moments_μB": {"F1": 0.32, "F2": 0.32, "F4": 0.39}, "spin_polarisation_at_fermi_level_percent": -100, "whole_band_gap_of_the_insulating_spin_eV": 7.97}, "ground_state": {"method": "r²SCAN", "program": "dft", "energy_above_hull_meV_per_atom": 77}, "notes_on_the_results": {"notes": ["The polarisation is averaged over about 0.1 eV, and is negative since it favours the minority spin.", "The magnetic order is undecided, since the lowest states are too close to rank with confidence. One of them has opposed spins and no net moment, and the values are for another.", "This is the lowest state found from 40 collinear starts. With the two compared states relaxed and with the full k-points, the best other state, in which the share of pairs that are opposed is none of F1–F4 at 2.91 Å and all of F2–F2 at 5.50 Å, lies within 0.1 meV per magnetic atom of it. The atoms that count as magnetic here are 3/4 of the F.", "It is a half-metal, with its gap in the majority spin. The crystal's carriers and moments are those of holes in its anions' p bands. A functional without exact exchange spreads such holes too far, and so can a hybrid on the same symmetric structure. A real crystal would probably trap them, on single anions or in bonds between two, and not be a magnetic metal."]}}